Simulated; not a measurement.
{"film": "amorphous In–Ga oxide (In:Ga = 1:5)", "defect": "none", "method": "Plane-wave PAW DFT in VASP 6.6.1, with the potentials In_d, Ga_d_GW, Zn, O and H, at 450 eV, in a periodic amorphous cell of about 72 metal atoms, made self-consistent at the one k-point (¼, ¼, ¼). Each run begins with a rough one in PBEsol, which in a charged cell gives a BRMIX warning, as it starts from neutral atoms. Every run is a single point at a structure that r²SCAN relaxed in our DFT code, in a cell that a learned potential had quenched. The O K edge is the absorption of X-rays by one O's 1s electron, in the dipole approximation, as the mean of three polarisations. The cell is made self-consistent, without spin, with a whole 1s electron or half of one taken from that O and from the cell, in the meta-GGA r²SCAN or LAK. With that density held, the empty levels are found at four special k-points. A line's energy is its level, plus the cost in total energy of the whole hole in the same functional, plus one constant for each method, which puts crystalline ZnO's highest peak at 537.6 eV, the median of seven published spectra, which span 1.1 eV. Lines are Gaussians, 1 eV wide at half height, and there are no vibrations or excitations of a second electron. Everything is for 528 to 548 eV. The edge is where the cross-section first reaches 0.25 Mb, the mean energy is weighted by it, and a peak is a maximum that stands out by 3% of the highest. An initial-state shift is the depth of r²SCAN's 1s level with no hole, less the mean in the perfect cell. The O were drawn at random. In, Ga and Zn count as bonded to O within 2.65, 2.35 and 2.5 Å, and to H within 2.45, 2.2 and 2.25, and H to O within 1.3.", "film's_making": "The film is modelled by 8 cubic, periodic and stoichiometric cells of 180 atoms, with no surface and no hydrogen of their own. A learned potential cooled each from a melt, at 10 K/ps from 1,900 to 700 K, at no pressure. r²SCAN relaxed the cells to zero pressure, though a cube keeps a shear stress of about 1 GPa, and aged them: it put a vacancy (neutral, and +2) or a proton at each O, or a hydride beside each metal atom, relaxed, undid that and relaxed again, and kept any form that was over 0.04 eV lower with no O–O or metal–metal bond. A wider search can still find lower ones. A sputtered or ALD film isn't made so, and its structure may differ.", "known_errors": "At three sites in r²SCAN with a whole hole, a 3×3×3 mesh in place of the four k-points changed the cross-section by 1% on average, and moved the edge and peaks by at most 0.1 eV, though a faint peak can come or go. No larger cell was tried, and no second code has repeated a spectrum.", "lab_check": "Six measured peaks of crystalline β-Ga₂O₃, In₂O₃ and Mg(OH)₂ were compared with our nearest ones. On the scale that we had fixed beforehand, from the highest peaks of ZnO and MgO, r²SCAN's with a whole hole were 1.0 eV off on average, or 30% of the peaks' spacing, which misses our bar of 15%. That matched different peaks of MgO, so after seeing the spectra we set the scale here on ZnO alone. On it the miss is 0.5 eV (15%) with a whole hole in either functional, which is no fresh test. Half a hole does as well on the oxides, but gives no separate first peak in the hydroxide. The heights weren't checked, and we found no measured spectrum of a film like these or of a defect.", "series": "O K edges: perfect cells of amorphous In–Ga oxide (In:Ga = 1:5)", "cell": {"name": "cell 7", "atoms": "In12 Ga60 O108", "side_Å": 12.94, "film's_density_g/cm³": 5.5}, "atoms": [{"O": "atom 171", "neighbours_(and_how_many_O_each_metal_has)": "Ga at 1.83 Å (4 O), Ga at 1.84 Å (4 O), Ga at 1.95 Å (5 O)", "initial-state_shift_in_r²SCAN_eV": 0.32, "cross-section_in_Mb_at_every_0.5_eV_from_528_eV": {"r²SCAN, whole hole": "0.00 0.00 0.00 0.00 0.00 0.00 0.00 0.03 0.09 0.16 0.29 0.57 0.98 1.16 1.10 0.95 0.80 0.67 0.66 0.70 0.69 0.65 0.70 0.82 0.82 0.72 0.66 0.54 0.42 0.40 0.45 0.48 0.50 0.53 0.51 0.42 0.36 0.37 0.37 0.36 0.36"}, "peaks_in_eV_(and_Mb)": {"r²SCAN, whole hole": "534.5 (1.16), 537.7 (0.70), 539.7 (0.84), 544.6 (0.53)", "r²SCAN, half a hole": "535.0 (1.16), 539.7 (0.96), 544.5 (0.68)", "LAK, whole hole": "534.3 (1.09), 539.7 (0.82), 544.6 (0.52)"}, "edge_eV": {"r²SCAN, whole hole": 532.89, "r²SCAN, half a hole": 533.15, "LAK, whole hole": 532.81}, "mean_energy_eV": {"r²SCAN, whole hole": 539.2, "r²SCAN, half a hole": 539.64, "LAK, whole hole": 539.18}}, {"O": "atom 109", "neighbours_(and_how_many_O_each_metal_has)": "Ga at 1.88 Å (5 O), In at 2.01 Å (4 O), In at 2.09 Å (6 O)", "initial-state_shift_in_r²SCAN_eV": 0.14, "cross-section_in_Mb_at_every_0.5_eV_from_528_eV": {"r²SCAN, whole hole": "0.00 0.00 0.00 0.00 0.00 0.04 0.23 0.42 0.38 0.38 0.60 0.78 0.71 0.72 0.81 0.86 0.86 0.77 0.64 0.63 0.69 0.64 0.60 0.60 0.56 0.51 0.49 0.50 0.50 0.41 0.33 0.31 0.28 0.28 0.34 0.42 0.46 0.47 0.44 0.40 0.36"}, "peaks_in_eV_(and_Mb)": {"r²SCAN, whole hole": "531.6 (0.42), 533.5 (0.78), 535.7 (0.86), 538.0 (0.69), 546.4 (0.47)", "r²SCAN, half a hole": "536.0 (0.91), 537.8 (0.85), 546.0 (0.53)", "LAK, whole hole": "531.3 (0.41), 533.4 (0.74), 535.5 (0.86), 537.9 (0.66), 541.8 (0.49), 546.4 (0.45)"}, "edge_eV": {"r²SCAN, whole hole": 531.05, "r²SCAN, half a hole": 531.19, "LAK, whole hole": 530.83}, "mean_energy_eV": {"r²SCAN, whole hole": 538.65, "r²SCAN, half a hole": 538.86, "LAK, whole hole": 538.56}}, {"O": "atom 136", "neighbours_(and_how_many_O_each_metal_has)": "Ga at 1.98 Å (5 O), Ga at 1.99 Å (5 O), In at 2.08 Å (4 O)", "initial-state_shift_in_r²SCAN_eV": -0.59, "cross-section_in_Mb_at_every_0.5_eV_from_528_eV": {"r²SCAN, whole hole": "0.00 0.00 0.00 0.00 0.02 0.12 0.25 0.27 0.25 0.33 0.45 0.67 0.95 1.05 0.89 0.71 0.67 0.61 0.54 0.63 0.77 0.80 0.73 0.66 0.66 0.77 0.81 0.72 0.54 0.40 0.33 0.32 0.33 0.33 0.34 0.37 0.37 0.35 0.34 0.37 0.39"}, "peaks_in_eV_(and_Mb)": {"r²SCAN, whole hole": "534.4 (1.05), 538.3 (0.81), 540.9 (0.81), 545.7 (0.37)", "r²SCAN, half a hole": "534.5 (0.98), 538.4 (0.89), 541.0 (1.11), 545.4 (0.42)", "LAK, whole hole": "531.0 (0.27), 534.4 (1.02), 538.3 (0.78), 540.8 (0.78)"}, "edge_eV": {"r²SCAN, whole hole": 530.98, "r²SCAN, half a hole": 530.89, "LAK, whole hole": 530.79}, "mean_energy_eV": {"r²SCAN, whole hole": 538.71, "r²SCAN, half a hole": 538.98, "LAK, whole hole": 538.71}}, {"O": "atom 177", "neighbours_(and_how_many_O_each_metal_has)": "Ga at 1.88 Å (5 O), Ga at 1.92 Å (5 O), Ga at 1.92 Å (5 O)", "initial-state_shift_in_r²SCAN_eV": -0.46, "cross-section_in_Mb_at_every_0.5_eV_from_528_eV": {"r²SCAN, whole hole": "0.00 0.00 0.00 0.00 0.00 0.00 0.01 0.02 0.06 0.14 0.22 0.35 0.59 0.90 1.18 1.14 0.92 0.85 0.97 1.09 1.04 0.97 0.95 0.82 0.61 0.45 0.37 0.36 0.37 0.39 0.43 0.48 0.53 0.48 0.38 0.35 0.34 0.33 0.33 0.34 0.35"}, "peaks_in_eV_(and_Mb)": {"r²SCAN, whole hole": "535.2 (1.21), 537.6 (1.09), 544.0 (0.53)", "r²SCAN, half a hole": "535.2 (1.00), 539.0 (1.32), 543.8 (0.64)", "LAK, whole hole": "535.1 (1.14), 537.4 (1.05), 544.0 (0.51)"}, "edge_eV": {"r²SCAN, whole hole": 533.14, "r²SCAN, half a hole": 533.34, "LAK, whole hole": 533.1}, "mean_energy_eV": {"r²SCAN, whole hole": 539.05, "r²SCAN, half a hole": 539.53, "LAK, whole hole": 539.04}}, {"O": "atom 135", "neighbours_(and_how_many_O_each_metal_has)": "Ga at 1.85 Å (4 O), Ga at 1.97 Å (5 O), In at 2.07 Å (4 O)", "initial-state_shift_in_r²SCAN_eV": 0.29, "cross-section_in_Mb_at_every_0.5_eV_from_528_eV": {"r²SCAN, whole hole": "0.00 0.00 0.00 0.00 0.00 0.00 0.04 0.18 0.30 0.30 0.38 0.66 0.99 1.18 1.16 0.90 0.76 0.77 0.67 0.60 0.66 0.76 0.81 0.77 0.70 0.60 0.52 0.49 0.47 0.41 0.35 0.30 0.28 0.27 0.30 0.33 0.33 0.34 0.34 0.35 0.41"}, "peaks_in_eV_(and_Mb)": {"r²SCAN, whole hole": "534.7 (1.20), 539.0 (0.81)", "r²SCAN, half a hole": "535.0 (1.16), 539.4 (0.97)", "LAK, whole hole": "534.7 (1.18), 539.0 (0.81)"}, "edge_eV": {"r²SCAN, whole hole": 531.73, "r²SCAN, half a hole": 531.69, "LAK, whole hole": 531.57}, "mean_energy_eV": {"r²SCAN, whole hole": 538.58, "r²SCAN, half a hole": 538.96, "LAK, whole hole": 538.53}}, {"O": "atom 99", "neighbours_(and_how_many_O_each_metal_has)": "Ga at 1.84 Å (4 O), Ga at 1.96 Å (5 O), In at 2.12 Å (5 O)", "initial-state_shift_in_r²SCAN_eV": -0.16, "cross-section_in_Mb_at_every_0.5_eV_from_528_eV": {"r²SCAN, whole hole": "0.00 0.00 0.00 0.00 0.00 0.00 0.02 0.07 0.20 0.41 0.58 0.81 1.02 1.01 1.01 0.89 0.69 0.67 0.77 0.78 0.72 0.68 0.69 0.71 0.67 0.61 0.57 0.52 0.46 0.45 0.47 0.43 0.39 0.38 0.37 0.36 0.35 0.36 0.35 0.30 0.26"}, "peaks_in_eV_(and_Mb)": {"r²SCAN, whole hole": "534.1 (1.04), 537.2 (0.79), 539.4 (0.71)", "r²SCAN, half a hole": "535.0 (1.07), 537.5 (0.91), 539.6 (0.87)", "LAK, whole hole": "535.0 (1.01), 537.0 (0.75), 539.3 (0.66)"}, "edge_eV": {"r²SCAN, whole hole": 532.13, "r²SCAN, half a hole": 532.09, "LAK, whole hole": 532.07}, "mean_energy_eV": {"r²SCAN, whole hole": 538.7, "r²SCAN, half a hole": 539.07, "LAK, whole hole": 538.68}}, {"O": "atom 104", "neighbours_(and_how_many_O_each_metal_has)": "Ga at 1.87 Å (4 O), Ga at 1.88 Å (5 O), Ga at 1.91 Å (5 O)", "initial-state_shift_in_r²SCAN_eV": 0.52, "cross-section_in_Mb_at_every_0.5_eV_from_528_eV": {"r²SCAN, whole hole": "0.00 0.00 0.00 0.00 0.00 0.00 0.00 0.01 0.06 0.15 0.33 0.55 0.86 1.13 1.14 1.07 0.97 0.85 0.80 0.81 0.74 0.62 0.56 0.57 0.58 0.61 0.71 0.77 0.68 0.55 0.44 0.38 0.39 0.43 0.43 0.37 0.32 0.29 0.29 0.31 0.33"}, "peaks_in_eV_(and_Mb)": {"r²SCAN, whole hole": "534.7 (1.16), 541.4 (0.77), 544.7 (0.44)", "r²SCAN, half a hole": "535.2 (1.03), 537.2 (1.01), 541.8 (0.95)", "LAK, whole hole": "534.6 (1.15), 541.5 (0.75), 544.5 (0.43)"}, "edge_eV": {"r²SCAN, whole hole": 532.81, "r²SCAN, half a hole": 532.95, "LAK, whole hole": 532.75}, "mean_energy_eV": {"r²SCAN, whole hole": 538.98, "r²SCAN, half a hole": 539.45, "LAK, whole hole": 538.94}}, {"O": "atom 134", "neighbours_(and_how_many_O_each_metal_has)": "Ga at 1.82 Å (5 O), Ga at 1.89 Å (5 O), Ga at 1.92 Å (5 O)", "initial-state_shift_in_r²SCAN_eV": -0.55, "cross-section_in_Mb_at_every_0.5_eV_from_528_eV": {"r²SCAN, whole hole": "0.00 0.00 0.00 0.00 0.00 0.00 0.01 0.04 0.10 0.20 0.42 0.72 0.85 0.86 0.73 0.55 0.51 0.59 0.65 0.68 0.78 0.88 0.83 0.73 0.68 0.69 0.75 0.83 0.83 0.76 0.68 0.67 0.62 0.51 0.45 0.46 0.44 0.40 0.40 0.40 0.36"}, "peaks_in_eV_(and_Mb)": {"r²SCAN, whole hole": "534.3 (0.87), 538.5 (0.88), 541.7 (0.85)", "r²SCAN, half a hole": "534.6 (0.82), 538.7 (0.90), 541.8 (0.99)", "LAK, whole hole": "534.1 (0.82), 538.5 (0.84), 541.8 (0.81)"}, "edge_eV": {"r²SCAN, whole hole": 532.66, "r²SCAN, half a hole": 532.59, "LAK, whole hole": 532.61}, "mean_energy_eV": {"r²SCAN, whole hole": 539.71, "r²SCAN, half a hole": 540.2, "LAK, whole hole": 539.71}}], "mean_spectrum_of_those_atoms": {"cross-section_in_Mb_at_every_0.5_eV_from_528_eV": {"r²SCAN, whole hole": "0.00 0.00 0.00 0.00 0.00 0.02 0.07 0.13 0.18 0.26 0.41 0.64 0.87 1.00 1.00 0.88 0.77 0.72 0.71 0.74 0.76 0.75 0.73 0.71 0.66 0.62 0.61 0.59 0.53 0.47 0.43 0.42 0.41 0.40 0.39 0.38 0.37 0.36 0.36 0.35 0.35", "r²SCAN, half a hole": "0.00 0.00 0.00 0.00 0.01 0.03 0.07 0.15 0.22 0.27 0.37 0.53 0.71 0.89 0.98 0.93 0.86 0.82 0.82 0.85 0.86 0.88 0.90 0.88 0.83 0.78 0.78 0.76 0.70 0.62 0.57 0.54 0.52 0.50 0.48 0.46 0.44 0.43 0.42 0.41 0.40", "LAK, whole hole": "0.00 0.00 0.00 0.00 0.01 0.04 0.09 0.13 0.17 0.26 0.42 0.64 0.86 0.97 0.97 0.86 0.76 0.71 0.69 0.71 0.72 0.71 0.70 0.68 0.63 0.59 0.58 0.57 0.52 0.47 0.43 0.42 0.41 0.40 0.38 0.37 0.36 0.35 0.35 0.35 0.34"}, "peaks_in_eV_(and_Mb)": {"r²SCAN, whole hole": "534.7 (1.02), 538.0 (0.76)", "r²SCAN, half a hole": "535.0 (0.98), 539.0 (0.90)", "LAK, whole hole": "534.7 (0.99)"}, "edge_eV": {"r²SCAN, whole hole": 532.47, "r²SCAN, half a hole": 532.29, "LAK, whole hole": 532.46}, "mean_energy_eV": {"r²SCAN, whole hole": 538.96, "r²SCAN, half a hole": 539.34, "LAK, whole hole": 538.93}}, "run_times": ["r²SCAN ground state, with core levels and field gradients, in VASP (180 atoms): 568 s on 16 vCPUs (Intel Xeon).", "r²SCAN single point with a core hole, and its absorption at that density, in VASP, 8 runs (180 atoms): 1,534 to 3,271 s each on 16 vCPUs (AMD EPYC, Intel Xeon).", "r²SCAN single point with half a core hole, and its absorption at that density, in VASP, 8 runs (180 atoms): 1,994 to 3,482 s each on 16 vCPUs (AMD EPYC, Intel Xeon).", "LAK single point with a core hole, and its absorption at that density, in VASP, 8 runs (180 atoms): 1,904 to 3,492 s each on 16 vCPUs (AMD EPYC, Intel Xeon).", "LAK ground state, with core levels and field gradients, in VASP (180 atoms): 754 s on 16 vCPUs (Intel Xeon)."]}